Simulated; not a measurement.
{"formula": "Li3LaP2", "space_group": "P-3m1", "property": "band gap", "method": {"name": "HSE06, without phonons or spin–orbit coupling, but for the values that name the coupling", "program": "dft", "known_error": "In our tests on 150 semiconductors to which it gave 1 to 4 eV, HSE06 missed the measured gap by 0.3 eV on average, and was up to about 1 eV too narrow in ionic ones."}, "values": {"band_gap_eV": 1.02, "gap_type": "indirect", "valence_top_at": "Γ", "conduction_bottom_at": "L", "least_direct_gap_eV": 1.45, "least_direct_gap_at": "L", "band_gap_with_spin_orbit_eV": 1.01}, "structure": {"cell": {"a": 4.238, "c": 6.899}, "sites": [["Li", "1a", 0, 0, 0], ["Li", "2d", "1/3", "2/3", 0.1373], ["La", "1b", 0, 0, 0.5], ["P", "2d", "1/3", "2/3", 0.7624]], "relaxed_in": "r²SCAN", "starting_structure": "a calculated one from the Materials Project"}, "ground_state": {"method": "r²SCAN", "program": "dft", "energy_above_hull_meV_per_atom": 0, "band_gap_eV": 0.88, "magnetic_order": "none"}, "notes_on_the_results": {"notes": ["The gap with spin–orbit coupling is HSE06's, less the 0.01 eV that the coupling takes from the gap in r²SCAN on this structure."]}, "run_times": {"this_property": ["HSE06 single point with band energies (6 atoms, 196 k-points, bands at 3 k-points): 13 s on 16 vCPUs (AMD EPYC).", "r²SCAN+SOC single point with band energies (6 atoms, 108 k-points, with a search for the band edges over many further k-points): 5 s on 16 vCPUs (AMD EPYC).", "Together these used 4.8 vCPU-minutes.", "Of these, the runs added for a study of the band edges with spin–orbit coupling (methods run: r²SCAN+SOC) used 80 vCPU-seconds.", "A calculation may also rest on runs that weren't added for it."]}}